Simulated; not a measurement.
{"formula": "Sr2Ga2O5", "space_group": "Pbca", "property": "electronic permittivity and Born charges", "method": {"name": "HSE06 perturbation theory, with the ions held, on the structure from r²SCAN", "program": "dft", "known_error": "In our tests of HSE06 on 19 crystals without moments, the electronic permittivity was typically 2% from the measured one, and at worst 35% too low."}, "notes": ["The indices and the reflectance, at normal incidence, hold well below the gap and above the vibrations, and the polarisability is by Clausius and Mossotti's relation. A single permittivity is a mean over directions, and the single index and the reflectance follow from the mean electronic permittivity. The principal indices are listed lowest first, and the birefringence is their spread.", "Tensors have x along a and y in the plane of a and b, and a Born tensor is that of the atom at its site's listed position, with a row for each direction of the field. An element's sites are numbered in the structure's order.", "The structure's stability wasn't tested in HSE06.", "The remaining notes are on the crystal's structure and ground state.", "The measured crystal that matches it was made under high pressure, and may be only metastable at normal pressure.", "The gap in r²SCAN is typically 20 to 30% too narrow, by our tests."], "caution": "Some of these results are doubtful; see the notes after them.", "structure": {"cell": {"a": 9.647, "b": 10.71, "c": 9.982}, "sites": [["Sr", "8c", 0.0061, 0.2489, 0.0056], ["Sr", "8c", 0.2487, 0.2275, 0.2458], ["Ga", "8c", 0.0378, 0.0303, 0.7361], ["Ga", "8c", 0.2329, 0.5046, 0.9659], ["O", "8c", 0.0106, 0.6925, 0.7334], ["O", "8c", 0.0903, 0.0617, 0.3588], ["O", "8c", 0.1086, 0.5606, 0.3808], ["O", "8c", 0.1927, 0.068, 0.628], ["O", "8c", 0.2434, 0.6742, 0.9869]], "relaxed_in": "r²SCAN", "starting_structure": "a measured one from the Crystallography Open Database"}, "values": {"electronic_permittivity": 3.21, "refractive_index": 1.79, "principal_refractive_indices": [1.786, 1.791, 1.795], "birefringence": 0.009, "reflectance_below_the_gap": 0.08, "electronic_polarisability_Å3_per_formula_unit": 13.0, "electronic_permittivity_tensor": [[3.21, 0, 0], [0, 3.19, 0], [0, 0, 3.22]], "born_charges_e": [{"site": "Sr1", "mean": 2.51, "tensor": [[2.5, 0.03, -0.14], [-0.02, 2.42, 0.12], [-0.24, 0.05, 2.6]]}, {"site": "Sr2", "mean": 2.47, "tensor": [[2.5, -0.02, -0.04], [-0.02, 2.53, -0.09], [0.01, -0.13, 2.39]]}, {"site": "Ga1", "mean": 2.62, "tensor": [[2.67, 0.03, 0.32], [-0.02, 2.56, -0.01], [0.02, -0.07, 2.64]]}, {"site": "Ga2", "mean": 2.66, "tensor": [[2.65, 0.18, -0.22], [0.08, 2.55, -0.01], [-0.27, 0.1, 2.76]]}, {"site": "O1", "mean": -2.09, "tensor": [[-2.09, -0.28, -0.01], [-0.25, -2.06, 0.2], [0.07, 0.27, -2.11]]}, {"site": "O2", "mean": -2.02, "tensor": [[-2.27, -0.15, -0.48], [-0.17, -1.94, -0.11], [-0.37, -0.04, -1.85]]}, {"site": "O3", "mean": -2.06, "tensor": [[-2.09, 0.1, -0.46], [0.05, -2.0, -0.19], [-0.39, -0.23, -2.09]]}, {"site": "O4", "mean": -2.0, "tensor": [[-1.82, -0.05, 0.32], [0.05, -1.84, -0.29], [0.48, -0.25, -2.36]]}, {"site": "O5", "mean": -2.09, "tensor": [[-2.06, -0.14, 0.02], [-0.09, -2.23, -0.09], [0.04, -0.05, -1.99]]}]}, "ground_state": {"method": "r²SCAN", "program": "dft", "energy_above_hull_meV_per_atom": 0, "magnetic_order": "none"}, "notes_on_the_results": {"notes": ["Those differ slightly, which adds to the error of any difference between the runs, and can by itself fail a check.", "The field's k-mesh was a little too coarse. So HSE06's response is corrected by two thirds of the change that r²SCAN shows from that mesh to a converged one, since HSE06's electronic permittivity changed by about that share in our tests. Uncorrected, the mean electronic permittivity is 3.19."]}, "run_times": {"this_property": ["HSE06 single point (72 atoms, 4 k-points): 54 s on 16 vCPUs (Intel Xeon).", "HSE06 DFPT permittivity and Born charges with their ground state (72 atoms, 4 k-points): 42 min on 32 vCPUs (AMD EPYC).", "r²SCAN DFPT permittivity and Born charges with their ground state (72 atoms, 4 k-points): 4.6 min on 16 vCPUs (AMD EPYC).", "r²SCAN DFPT permittivity and Born charges with their ground state (72 atoms, 3×3×3 k-mesh, further k-points of its own for the field's response): 1.7 min on 16 vCPUs (AMD EPYC).", "Together these used 24 vCPU-hours."]}}